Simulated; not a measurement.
{"formula": "GaTi2S4", "space_group": "Fd-3m", "property": "relaxed structure and formation energy", "method": {"name": "r²SCAN", "program": "dft", "known_error": "On compounds other than oxides and halides in our tests, it missed measured formation enthalpies by 0.06 eV per atom and volumes by 1.6% on average. Its competing phases and elements may have used any of our builds. Put on one zero, their energies agreed within 0.13 meV per atom in nine of ten, but about one magnetic run in fifty ended in another state."}, "notes": ["A learned potential took the relaxation's first steps, and DFT finished it. No distortion of lower symmetry was looked for, except any that an order of spins or orbitals brings, so the crystal may be unstable against one.", "The hull is built from a list of measured and predicted phases of these elements, in the same method. Most of those were relaxed by a learned potential and then loosely by DFT, which in a few left the potential's cell as it was.", "In our tests the cohesive energies of 22 transition metals missed by 0.4 eV per atom on average, and a compound carries its elements' errors in proportion.", "The states at the Fermi level are averaged over about 0.1 eV.", "Our list of phases has no other structure of this formula, so none was compared.", "Without a U, r²SCAN can turn an insulating sulfide or selenide with moments into a metal, as r²SCAN did GaV₄S₈ in our tests, though most such metals had no gap in HSE06 either.", "r²SCAN can give a metal moments that are too large, or that the real one lacks, and can choose the wrong order."], "values": {"formation_energy_eV_per_atom": -1.34, "energy_above_hull_meV_per_atom": 54, "cohesive_energy_eV_per_atom": 4.77, "band_gap_eV": 0.0, "states_at_fermi_level_per_eV_per_atom": 0.14, "unenhanced_sommerfeld_coefficient_mJ_per_K2_per_mol_of_atoms": 0.34, "density_g_per_cm3": 3.7, "volume_Å3_per_atom": 18.82, "magnetic_order": "antiferromagnetic", "kind_of_order_is_decided_in_this_method": true, "net_moment_μB_per_formula_unit": 0.0, "dimensions_of_bonding": 3, "is_polar": false, "nearest_neighbours_Å": {"Ga–S": 2.3, "Ti–S": 2.49}, "neighbours": {"Ga": "4 S at 2.30 Å [GaS₄ tetrahedron]", "Ti": "6 S at 2.49 Å [TiS₆ octahedron]", "S": "1 Ga at 2.30 Å and 3 Ti at 2.49 Å"}, "shortest_distances_of_other_pairs_Å": {"Ti–Ti": 3.6}, "lowest_mixture_of_other_formulas": [{"formula": "Ti2S3", "space_group": "Cc", "share_of_atoms": 0.714, "formation_energy_eV_per_atom": -1.641, "structure_is_by_analogy": true}, {"formula": "GaS", "space_group": "P6_3/mmc", "share_of_atoms": 0.286, "formation_energy_eV_per_atom": -0.777, "structure_is_from": "the Materials Project"}], "energy_above_that_mixture_meV_per_atom": 54}, "structure": {"origin_choice": 2, "cell": {"a": 10.176}, "sites": [["Ga", "8a", 0.125, 0.125, 0.125], ["Ti", "16d", 0.5, 0.5, 0.5], ["S", "32e", 0.2552, 0.2552, 0.2552]], "relaxed_in": "r²SCAN", "before_relaxation": {"source": "a calculated one from the Alexandria database", "space_group": "Fd-3m", "origin_choice": 2, "cell": {"a": 10.19}, "sites": [["Ga", "8a", 0.125, 0.125, 0.125], ["Ti", "16d", 0.5, 0.5, 0.5], ["S", "32e", 0.2562, 0.2562, 0.2562]]}}, "notes_on_the_results": {"notes": ["Through its 4 S, Ga shares corners with 12 Ti. Through its 6 S, Ti shares edges with 6 Ti, and corners with 6 Ga.", "The formation energy is relative to α-Ga, ω-Ti (lower in r²SCAN than its usual form) and orthorhombic S₈.", "In its magnetic order, a distortion shifts atoms by up to 0.06 Å, which is averaged out in the structure that is given. Before that averaging, Ti has 6 S (3 at 2.46, 2 at 2.52 and 1 at 2.53 Å).", "It has no gap, as the valence and conduction bands overlap, by at least 0.41 eV."]}, "run_times": {"relaxation_and_ground_state": ["The learned potential PET-MAD, first guess at the structure, which DFT may not use (14 atoms): 14 s on 4 vCPUs (Intel Xeon).", "r²SCAN single point, 7 runs (14 atoms): from 8 s (5×5×5 k-mesh, light settings) to 28 s (7×7×7 k-mesh, spin-polarised) on 4 vCPUs (Intel Xeon), summing to 2.1 min.", "r²SCAN single point, 5 runs (spin-polarised): from 9 s (14 atoms, 432 k-points) to 53 s (28 atoms, 216 k-points) on 16 vCPUs (Intel Xeon), summing to 2.0 min.", "r²SCAN relaxation, 2 runs (spin-polarised, 5 steps): 8 s (14 atoms, 6×6×6 k-mesh) and 31 s (28 atoms, 72 k-points) on 16 vCPUs (Intel Xeon).", "r²SCAN single point with band energies, 2 runs (28 atoms, 216 k-points, spin-polarised): 85 s (bands at 66 k-points) and 2.1 min (bands at 15 k-points) on 16 vCPUs (Intel Xeon).", "Together these used 1.8 vCPU-hours."]}}